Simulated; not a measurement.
{"formula": "Li2CoIn8", "space_group": "P4/mmm", "property": "plasma frequency and Fermi velocity", "method": {"name": "r²SCAN", "program": "The DFT code and BoltzTraP2 26.3.1", "known_error": "In our tests on 28 metals, its plasma frequencies missed the measured ones by 13% in the median and were mostly too high, most of all in the magnets Fe and FeSn, at 1.7 and 2.6 times the measured."}, "notes": ["BoltzTraP2 interpolated the bands from 2208 irreducible k-points. The sums over the Fermi surface are at 300 K, without spin–orbit coupling. The plasma frequency is Drude's, unscreened. All electrons are taken to have one mean free path λ, which isn't calculated. Correlations that make electrons heavier are left out.", "These are the figures of the magnetic order that is given, and can change much with that order.", "The remaining notes are on the crystal's structure and ground state.", "r²SCAN puts the magnetic metals Cr, Fe and Co too low in energy beside many of their compounds, so one that has been made can seem unstable, most of all where that element is among its competing phases."], "caution": "The crystal's structure or ground state is in some doubt; see the notes after the results.", "structure": {"cell": {"a": 4.473, "c": 11.963}, "sites": [["Li", "2g", 0, 0, 0.301], ["Co", "1a", 0, 0, 0], ["In", "2e", 0, 0.5, 0.5], ["In", "2h", 0.5, 0.5, 0.309], ["In", "4i", 0, 0.5, 0.1236]], "relaxed_in": "r²SCAN", "starting_structure": "a calculated one from the Alexandria database"}, "values": {"plasma_frequency_eV": 4.66, "rms_fermi_velocity_1e5_m_per_s": 7.19, "resistivity_times_mean_free_path_1e-16_ohm_m2": 17.2, "lowest_plasma_frequency_eV": 3.67, "highest_plasma_frequency_eV": 5.08, "resistivity_times_mean_free_path_along_best_axis_1e-16_ohm_m2": 14.6, "resistivity_times_mean_free_path_along_worst_axis_1e-16_ohm_m2": 26.3}, "ground_state": {"method": "r²SCAN", "program": "dft", "energy_above_hull_meV_per_atom": 23, "magnetic_order": "antiferromagnetic"}, "notes_on_the_results": {"notes": ["The plasma frequency is 5.08 eV in the ab plane and 3.67 along c, with a root mean square of 4.66. On their own k-mesh, these sums have 0.35 states per eV and atom at the Fermi level.", "The resistivity times λ is 14.6 × 10⁻¹⁶ Ω m² in the ab plane and 26.3 along c, with a harmonic mean of 17.2.", "The remaining notes are on the crystal's structure and ground state.", "Only some starts reach its moments, and DFT often gives such a metal moments that the real one lacks, so this one's may not be real."]}, "run_times": {"this_property": ["r²SCAN single point with band energies, 2 runs (22 atoms, 196 k-points, spin-polarised): 80 s (bands at 60 k-points) and 1.9 min (bands at 30 k-points) on 4 vCPUs.", "r²SCAN single point with band energies, 7 runs (22 atoms, 196 k-points, spin-polarised): from 6 s (bands at 420 k-points) to 7 s (bands at 552 k-points) on one H100 GPU, summing to 47 s.", "r²SCAN single point with band energies, 6 runs (22 atoms, 196 k-points, spin-polarised): from 88 s (bands at 302 k-points) to 2.4 min (bands at 552 k-points) on 16 vCPUs, summing to 12 min.", "BoltzTraP2, band interpolation and Boltzmann transport, 6 runs (22 atoms, 22 bands): from 6 s (30 irreducible k-points) to 54 s (2,208 irreducible k-points) on 4 vCPUs (Intel Xeon), summing to 1.8 min.", "Together these used 3.6 vCPU-hours and 47 s of an H100."]}}